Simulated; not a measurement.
{"reaction": "Ti(CF3)Cl3 → TiCl3 + CF3", "what": "Loss of CF3 from trichloro(trifluoromethyl)titanium as a radical, in the gas", "ligands": {"CF3": "trifluoromethyl"}, "about": "Each species is calculated as one uncharged molecule in vacuum, in its lowest form found, whatever its form in a real solid, liquid or vapour. Molecules are chosen to fill series, and some have never been made.", "series": ["Loss of CF3 from M(CF3)Cl3 as a radical, in the gas", "Loss of X from TiCl3X as a radical, in the gas", "Loss of CF3 from Ti(CF3)Z3 as a radical, in the gas"], "method": {"program": "The DFT code, in Gaussian basis sets, with all electrons and scalar relativity (X2C).", "structures": "Shapes, conformers and spins were searched with the learned potential OrbMol-v2. The lowest few of each spin were then relaxed in PBE0-D3(BJ), which also gave the harmonic vibrations. That used x2c-TZVPPall on C and H, and the energies' basis on other atoms.", "energies": "Single points on those structures, each with a search for lower electronic states, in x2c-TZVPPall (quadruple zeta from K on) with added diffuse functions, and with no counterpoise correction. Open shells are unrestricted, and so is a singlet where that lowers it. Each species has the spin that is lowest in ωB97M-V, which is the main method. ωB97M(2) is a double hybrid. Its second-order term can fail badly for a partly filled d shell, above all in the first row.", "CCSD(T)": "On restricted Hartree–Fock orbitals, in x2c-TZVPPall, plus MP2's change on going to x2c-QZVPPall with added diffuse functions. Hf to Hg instead have cc-pwCVTZ-PP and cc-pwCVQZ-PP, with core potentials. The valence is correlated, with any shells just under it, and the rest is frozen. It isn't extrapolated to a complete basis.", "thermal_terms": "An ideal gas at 1 bar, of rigid rotors with PBE0-D3(BJ)'s unscaled harmonic vibrations. The entropy of modes under about 100 cm⁻¹ is damped by Grimme's formula. Only one conformer counts, so entropies and free energies of floppy molecules are rough. All the methods share these terms, and the spin–orbit shift.", "charges_and_bond_orders": "Intrinsic charges and spin populations come from the DFT code's own form of intrinsic atomic orbitals, and bond orders are Wiberg–Mayer indices in similar orbitals.", "spin_orbit_coupling": "Only degenerate radicals' first-order lowering is counted, from their PBE0 orbitals, or for a free atom from the DFT code's built-in PBE atom."}, "check_against_measurements": "On 30 measured transition metals' bond enthalpies (nearly all to F, Cl or methyl, and none of them to Zr or Hf), ωB97M-V is off by a mean of 18 kJ/mol (4.8%), and passes the marks that were set beforehand. Its changes between like molecules are 23% off, and 47 of the 49 clear ones have the right sign. The other methods' mean errors are PBE0-D3(BJ) 3.7%, r²SCAN-D4 6.2%, ωB97M(2) 5.3%, CCSD(T) 3.8% on 25. CCSD(T)'s leaves out 1 case with a free Cu atom or opposed spins, withheld by a rule made after this check showed that such values can be far off.", "check_of_the_search": "Of 139 random reactions that were searched again, with 2.5 times the effort and other random starts, 0 of 263 species and 2 of 32 saddles came out over 4 kJ/mol lower. The largest fall in a barrier was 41 kJ/mol (13%). The reaction enthalpies moved by a mean of 0.1 kJ/mol (0.04%). That leaves out 1 whose repeat hadn't ended.", "products_less_reactants": {"enthalpy_at_298_K_kJ_per_mol": {"ωB97M-V": 181.2, "PBE0-D3(BJ)": 176.8, "r²SCAN-D4": 203.0, "ωB97M(2)": 197.2, "CCSD(T)": 199.5}, "agreement": "The 5 values agree on its sign. They span 26 kJ/mol, or 14% of ωB97M-V's.", "its_parts_kJ_per_mol": {"ωB97M-V electronic energy": 185.9, "spin–orbit shift": 0.0, "PBE0-D3(BJ) zero-point energy": -4.1, "heating to 298 K": -0.6}, "PBE0-D3(BJ)_entropy_at_298_K_J_per_mol_K": 175, "ωB97M-V_Gibbs_energy_at_1_bar_kJ_per_mol": {"298 K": 129, "500 K": 92, "700 K": 56}, "D3(BJ)_dispersion's_part_of_PBE0's_value_kJ_per_mol": 10.6}, "the_broken_bond_in_PBE0-D3(BJ)": {"ligand": "CF3", "distances_Å": {"Ti–C": 2.132}, "bond_order": 0.74, "relaxed_force_constant_N_per_m": 190, "ligand's_intrinsic_charge_e": -0.3, "ligand's_Bader_charge_e": -0.46, "electronic_energy_to_part_the_unrelaxed_fragments_kJ_per_mol": 212, "their_relaxation_afterwards_kJ_per_mol": {"the rest": -15, "the ligand": -14}}, "ceilings_on_the_rate": {"method": "A rough ceiling, as no path was searched: the equilibrium constant, times the rate at which the two products would rejoin if every collision of hard spheres 5 Å across did so, and at most kT/h. A barrier to rejoining, a change of spin or the need to line up makes the real rate lower, perhaps by powers of ten. It's the forward rate alone, in the high-pressure limit, so a small molecule at a reactor's pressure can be far slower, and a surface far faster. The rates aren't checked against measurements, and an error of 10 kJ/mol changes one 8-fold at 300 °C. The methods share their entropies, whose error can be tenfold too, and isn't in the spread.", "200 °C": {"log10_of_the_rate_per_s": {"ωB97M-V": -1.0, "PBE0-D3(BJ)": -0.5, "r²SCAN-D4": -3.4, "ωB97M(2)": -2.7, "CCSD(T)": -3.0}, "spread_across_methods_in_powers_of_ten": 2.9, "in_ωB97M-V": {"set_by": "the products' parting", "ΔH_kJ_per_mol": 179, "log10_of_the_prefactor_of_exp(−ΔH/RT)_per_s": 18.7}}, "300 °C": {"log10_of_the_rate_per_s": {"ωB97M-V": 2.5, "PBE0-D3(BJ)": 2.9, "r²SCAN-D4": 0.5, "ωB97M(2)": 1.1, "CCSD(T)": 0.9}, "spread_across_methods_in_powers_of_ten": 2.4, "in_ωB97M-V": {"set_by": "the products' parting", "ΔH_kJ_per_mol": 177, "log10_of_the_prefactor_of_exp(−ΔH/RT)_per_s": 18.6}}, "400 °C": {"log10_of_the_rate_per_s": {"ωB97M-V": 5.0, "PBE0-D3(BJ)": 5.3, "r²SCAN-D4": 3.3, "ωB97M(2)": 3.7, "CCSD(T)": 3.5}, "spread_across_methods_in_powers_of_ten": 2.0, "in_ωB97M-V": {"set_by": "the products' parting", "ΔH_kJ_per_mol": 175, "log10_of_the_prefactor_of_exp(−ΔH/RT)_per_s": 18.6}}}, "species": [{"species": "Ti(CF3)Cl3", "name": "trichloro(trifluoromethyl)titanium", "formula": "CCl3F3Ti", "spin": "singlet", "starts_relaxed": {"by the learned potential": 16, "by DFT, until clearly higher": 3}, "in_PBE0-D3(BJ)": {"bonds_to_the_centre": [{"ligand": "CF3", "count": 1, "distances_Å": {"Ti–C": 2.132}, "bond_order": 0.74, "relaxed_force_constant_N_per_m": 190, "ligand's_intrinsic_charge_e": -0.3}, {"ligand": "Cl", "count": 3, "distances_Å": {"Ti–Cl": 2.158}, "bond_order": 1.09, "relaxed_force_constant_N_per_m": 272, "ligand's_intrinsic_charge_e": -0.3}], "angles_degrees": {"C–Ti–Cl": [104], "Cl–Ti–Cl": [115]}, "centre's_charge_e": {"intrinsic": 1.19, "Bader": 2.02}, "dipole_moment_D": 1.51, "highest_filled_level_eV": -9.23, "orbital_gap_eV": 5.38, "zero_point_energy_kJ_per_mol": 46.2, "entropy_at_298_K_J_per_mol_K": 423, "strongest_harmonic_infrared_bands_[cm⁻¹,km/mol]": [[416, 53], [507, 42], [531, 248], [1125, 434], [1157, 356]], "atoms_Å": "Ti 0.000 0.000 0.000; F -2.321 -0.188 1.732; C -1.324 0.685 1.525; F -0.680 0.850 2.690; F -1.877 1.863 1.197; Cl 1.486 1.560 -0.129; Cl 0.737 -1.879 0.766; Cl -1.267 -0.177 -1.739"}}, {"species": "TiCl3", "name": "titanium trichloride", "formula": "Cl3Ti", "spin": "doublet", "⟨S²⟩_in_ωB97M-V": 0.753, "starts_relaxed": {"by the learned potential": 16, "by DFT, until clearly higher": 5}, "in_PBE0-D3(BJ)": {"bonds_to_the_centre": [{"ligand": "Cl", "count": 3, "distances_Å": {"Ti–Cl": 2.19}, "bond_order": 0.99, "relaxed_force_constant_N_per_m": 248, "ligand's_intrinsic_charge_e": -0.4}], "angles_degrees": {"Cl–Ti–Cl": [120]}, "centre's_charge_e": {"intrinsic": 1.18, "Bader": 1.81}, "centre's_intrinsic_spin_population": 1.08, "dipole_moment_D": 0.0, "highest_filled_level_eV": -7.67, "orbital_gap_eV": 4.49, "zero_point_energy_kJ_per_mol": 9.9, "entropy_at_298_K_J_per_mol_K": 333, "strongest_harmonic_infrared_bands_[cm⁻¹,km/mol]": [[503, 340]], "atoms_Å": "Ti 0.000 0.000 0.000; Cl 0.498 -2.129 0.122; Cl -1.982 0.623 -0.694; Cl 1.484 1.506 0.572"}}, {"species": "CF3", "name": "trifluoromethyl radical", "formula": "CF3", "smiles": "F[C](F)F", "spin": "doublet", "⟨S²⟩_in_ωB97M-V": 0.752}], "run_times": ["search over shapes, conformers and spins, with the learned potential OrbMol-v2, 3 runs (4 to 8 atoms): 13 to 29 s each on 4 vCPUs (AMD EPYC).", "PBE0-D3(BJ) relaxations and vibrations, in the DFT code, 3 runs (4 to 8 atoms): 25 to 592 s each on 4 vCPUs (AMD EPYC).", "single points in four functionals, with PBE0's charges and bond orders, in the DFT code, 3 runs (4 to 8 atoms): 10 to 141 s each on 4 vCPUs (AMD EPYC).", "CCSD(T) in a triple-zeta basis, and MP2 in a quadruple-zeta one, in the DFT code (8 atoms): 169 s on 16 vCPUs (Intel Xeon).", "CCSD(T) in a triple-zeta basis, and MP2 in a quadruple-zeta one, in the DFT code (4 atoms): 104 s on 8 vCPUs (AMD EPYC).", "CCSD(T) in a triple-zeta basis, and MP2 in a quadruple-zeta one, in the DFT code (4 atoms): 17 s on 4 vCPUs (AMD EPYC).", "PBE0-D3(BJ) single points of the two unrelaxed fragments, in the DFT code (4 atoms): 11 s on 4 vCPUs (AMD EPYC)."]}